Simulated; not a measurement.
{"formula": "Rb3Na2I3Cl2", "space_group": "I4/mmm", "property": "orbital make-up of the electronic states", "method": {"name": "r²SCAN+rVV10, with Löwdin's projections of the states", "program": "our DFT code", "known_error": "In our tests on 61 crystals, our DFT code and VASP agreed within 0.05 eV on a centre and 1 point on a share nine times in ten, but another choice of orbitals often changes a share by 10 to 60% of itself, and typically moves a centre by 0.1 eV, or by 0.3 for an early metal's d and 0.7 for a metal's p."}, "notes": ["Our DFT code projects the states on free atoms' orbitals, made orthogonal by Löwdin's method, and our own script averages over energy, so counts and shares are approximate.", "A shell's centre is the mean energy of the middle 80% of its filled states, over all its element's atoms, and its marks are the means around their 10% and 90% points. Its count includes its share of the bonds, so a formally empty shell has one too.", "Energies are from the valence-band top, and states are counted down to −17 eV. A shell may have gaps between its marks, so its centre is a mean and needn't be a level. Weight in a distant band can pull a mark far out, and the centre too.", "The shares of the highest filled and the lowest empty state are means over any states that are degenerate with them. Those within 0.3 eV can differ, since a flatter band nearby can outweigh that state.", "These states are calculated without spin–orbit coupling, which would split I 5p and Rb 4p.", "The remaining notes are on the crystal's structure and ground state.", "The gap of a halide in r²SCAN+rVV10 is typically 25 to 35% too narrow, by our tests.", "With spin–orbit coupling a gap in r²SCAN+rVV10 is usually too narrow, so it needn't be nearer the real one than the gap without."], "caution": "Some of these results are doubtful; see the notes after them.", "structure": {"cell": {"a": 5.165, "c": 29.855}, "sites": [["Rb", "2a", 0, 0, 0], ["Rb", "4e", 0, 0, 0.3806], ["Na", "4d", 0, 0.5, 0.25], ["I", "2b", 0, 0, 0.5], ["I", "4e", 0, 0, 0.1272], ["Cl", "4e", 0, 0, 0.2742]], "relaxed_in": "r²SCAN+rVV10", "starting_structure": "a calculated one from the Alexandria database"}, "values": {"filled_shells": {"Rb 4p": {"electrons_per_atom": 6.0, "centre_eV": -9.4, "lower_mark_eV": -9.7, "upper_mark_eV": -9.2}, "I 5p": {"electrons_per_atom": 5.7, "centre_eV": -0.42, "lower_mark_eV": -0.9, "upper_mark_eV": -0.1}, "Cl 3p": {"electrons_per_atom": 5.8, "centre_eV": -2.07, "lower_mark_eV": -2.7, "upper_mark_eV": -1.7}}, "shares_within_0.3_eV_of_the_valence_band_top_percent": {"I 5p": 96, "Cl 3p": 2, "the rest": 2}, "shares_within_0.3_eV_of_the_conduction_band_bottom_percent": {"I 5p": 2, "Cl 3p": 1, "the rest": 98}, "shares_of_the_highest_filled_state_percent": {"I 5p": 99, "the rest": 1}, "shares_of_the_lowest_empty_state_percent": {"the rest": 100}}, "ground_state": {"method": "r²SCAN+rVV10", "program": "our DFT code", "energy_above_hull_meV_per_atom": 63, "magnetic_order": "none"}, "notes_on_the_results": {"notes": ["The highest energy at which Rb 4p holds most of the states is −9.11 eV, and the next band begins 6.20 eV above that.", "The rest of the states lies in shells that aren't named, such as most elements' outer s, or in no orbital, as between the atoms. At the conduction-band bottom it is so large that the named shells are a poor description. Most metals' empty p shells aren't projected on, so their neighbours' counts and shares take in part of that weight."]}, "run_times": {"this_property": ["Our DFT code, r²SCAN+rVV10 single point with density of states (10 atoms, 5×5×5 k-mesh, 11×11×11 k-mesh for the density of states): 33 s on 16 vCPUs (Intel Xeon)."]}}